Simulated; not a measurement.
{"formula": "Pu2Rh3Si", "space_group": "R-3m", "property": "magnetic ground state among collinear orders", "method": {"name": "r²SCAN", "program": "dft", "known_error": "On compounds of Ce, Yb and the actinides in our tests, it told rightly whether a magnet has a net moment or is an antiferromagnet in 29 of 41, and gave moments to 30 of 43 that have no magnetic order."}, "notes": ["The moments are spins alone, and a site's is that within a sphere whose radius is about 0.4 of its atom's shortest bond.", "The values with spin–orbit coupling rest on a further run, with no atom moved and the spins started along c. All the others leave it out. A small change in an actinide's spin doesn't show that the coupling matters little.", "A partly filled 5f shell has several states in r²SCAN, and a calculation can end in one that is up to 0.1 eV per atom above the lowest, with another gap and another ranking of the magnetic orders. In our tests, r²SCAN's volumes for metals with moments on plutonium ran from 6% too small to 10% too large.", "The moments on plutonium are the spins alone, without the orbital moment, which opposes the spin and is usually as large or larger. The real moments on plutonium, and their order, may be quite different, and in many such metals they vanish. With five 5f electrons plutonium's real moment is about 1 μB at most, and with six it is zero, so a larger spin here doesn't mean a larger real moment.", "DFT can miss strong correlation in the 5f bands of plutonium, so the real states at the Fermi level may be quite different.", "r²SCAN can give a metal moments that are too large, or that the real one lacks, and can choose the wrong order."], "caution": "Some of these results are doubtful; see the notes after them.", "structure": {"cell": {"a": 5.594, "c": 11.418}, "sites": [["Pu", "6c", 0, 0, 0.3785], ["Rh", "9d", 0.5, 0, 0.5], ["Si", "3a", 0, 0, 0]], "relaxed_in": "r²SCAN", "starting_structure": "a calculated one from the Alexandria database"}, "values": {"magnetic_order": "antiferromagnetic", "kind_of_order_is_decided_in_this_method": true, "net_moment_μB_per_formula_unit": 0.0, "site_moments_μB": {"Pu": [4.48, -4.48], "Rh": [0.09, -0.09, 0.0]}, "with_spin_orbit": {"sizes_of_spin_moments_μB": {"Pu": 4.22}}, "without_it_on_the_same_k_points": {"sizes_of_spin_moments_μB": {"Pu": 4.48}}, "list_of_orders_from_another_structure_or_filling": [{"order": "the ground state's order (spins opposed in all of the Pu–Pu pairs at 2.87 Å and 1/3 at 3.37 Å)", "energy_meV_per_magnetic_atom": -91}, {"order": "spins opposed in none of the Pu–Pu pairs at 2.87 Å and 2/3 at 3.37 Å", "energy_meV_per_magnetic_atom": -77}, {"order": "spins opposed in none of the Pu–Pu pairs at 2.87 Å and 1/3 at 3.37 Å", "energy_meV_per_magnetic_atom": -57}, {"order": "spins opposed in all of the Pu–Pu pairs at 2.87 Å and 2/3 at 3.37 Å", "energy_meV_per_magnetic_atom": -39}, {"order": "parallel spins", "energy_meV_per_magnetic_atom": 0}]}, "ground_state": {"method": "r²SCAN", "program": "dft", "energy_above_hull_meV_per_atom": 0}, "notes_on_the_results": {"notes": ["By their coarse meshes of k-points, the list's energies can be several meV off.", "Spins are opposed in all of the Pu–Pu pairs at 2.78 Å and in 1/3 at 3.39 Å. The spins form (012) layers 1.9 Å apart, two up and two down.", "This is the lowest state found from nine collinear starts. The list's distances and energies, per Pu, are from rougher runs with fewer k-points, on the structure to which parallel spins first relaxed. With the two compared states relaxed and with the full k-points, this state lies 15.5 meV per Pu below parallel spins. The list leaves out further states, from −6.3 up.", "Parallel spins gain 91 meV per Pu by a distortion that changes the crystal's symmetry, to which an opposed order led, and the comparison allows for that. Much of that gain may come from another filling of the f orbitals, and not from the atoms' moves.", "In its magnetic order, a distortion strains the crystal by up to 0.8% and shifts atoms by up to 0.03 Å, which is averaged out in the structure that is given.", "The list is from before parallel spins gained 91 meV per Pu, so its differences hold much of that gain, and aren't couplings of the spins."]}}